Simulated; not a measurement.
{"series": "Loss of a proton from Cd(II) with 1 × 1-hydroxyethane-1,1-diphosphonate, at a net charge of q", "what_changes": "the net charge q, by protons", "about": "These values are gathered from the members' own records, and the series may have further members that aren't given here. A pair of members is compared in the methods that have both. The methods disagree on it if two put it in opposite orders, each by more than any stated margin, and it's otherwise too close to tell if one is within that margin. Signs are counted likewise. A percentage is null where the mean size is within the margin. Agreement between methods doesn't show that they're right.", "quantities": [{"quantity": "pKa, with 12 outer waters", "methods_and_checks": ["Single points in def2-TZVPD and SMD water, with any CCSD(T) in a local approximation (DLPNO) and near its basis limit, on B3LYP-D4's structures and vibrations of the lowest forms that a learned potential proposed, at 25 °C. Any CCSD(T) has ωB97M-V's outer waters. All methods share their arrangements, which scatter by about 6 kJ/mol a solute, so small differences between members may be chance. Against 183 pKa values of complexes and oxoacids that were measured, or follow from measured constants, ωB97M-V's values with 12 outer waters were 1.6 powers of ten off on average (26% of their mean size), with a mean error of −0.3. The other methods' average misses were: PBE0-D3(BJ) 2.2, r²SCAN-D4 2.6, CCSD(T) 2.1 (on 81). Between like-charged cases that differ only in the ion or the ligand, the 1548 changes were off by 55% of their measured mean size, and 90% of the 1221 of a power of ten or more had the right sign. Within one oxidation state, the 563 changes were off by 80% of their measured mean size, and 85% of the 362 of a power of ten or more had the right sign. The check of ωB97M-V, whose marks were 2 powers of ten, 50% and 85%, was missed. "], "members": [{"member": "q = +1", "note": "[Cd(C₂H₇O₇P₂)(H₂O)₄]⁺ ⇌ [Cd(C₂H₆O₇P₂)(H₂O)₄] + H⁺.", "ωB97M-V": -3.0, "PBE0-D3(BJ)": -3.1, "r²SCAN-D4": -4.1}, {"member": "q = 0", "note": "[Cd(C₂H₆O₇P₂)(H₂O)₄] ⇌ [Cd(C₂H₅O₇P₂)(H₂O)₄]⁻ + H⁺.", "ωB97M-V": 5.5, "PBE0-D3(BJ)": 4.9, "r²SCAN-D4": 4.7}, {"member": "q = −1", "note": "[Cd(C₂H₅O₇P₂)(H₂O)₄]⁻ ⇌ [Cd(C₂H₄O₇P₂)(H₂O)₄]²⁻ + H⁺.", "ωB97M-V": 7.8, "PBE0-D3(BJ)": 8.0, "r²SCAN-D4": 7.3}], "agreement": {"margin": 0.5, "all methods": {"on_each_member's_sign": {"agree": 3, "disagree": 0}, "on_each_pair's_order": {"agree": 3, "disagree": 0}}, "PBE0-D3(BJ) against ωB97M-V": {"on_each_member's_sign": {"agree": 3, "disagree": 0}, "on_each_pair's_order": {"agree": 3, "disagree": 0}, "mean_difference": -0.167, "mean_absolute_difference_as_percent_of_the_mean_size": 5.5, "mean_absolute_difference_in_changes_between_members_as_percent_of_their_mean_size": 7.4}, "r²SCAN-D4 against ωB97M-V": {"on_each_member's_sign": {"agree": 3, "disagree": 0}, "on_each_pair's_order": {"agree": 3, "disagree": 0}, "mean_difference": -0.8, "mean_absolute_difference_as_percent_of_the_mean_size": 14.7, "mean_absolute_difference_in_changes_between_members_as_percent_of_their_mean_size": 5.6}}}, {"quantity": "pKa, with no outer waters", "methods_and_checks": ["Single points in def2-TZVPD and SMD water, with any CCSD(T) in a local approximation (DLPNO) and near its basis limit, on B3LYP-D4's structures and vibrations of the lowest forms that a learned potential proposed, at 25 °C. Each species' form was chosen by ωB97M-V, allowing for outer waters, and so needn't be its lowest without them, or in another method. Against 184 pKa values of complexes and oxoacids that were measured, or follow from measured constants, ωB97M-V's values with no outer waters were 3.7 powers of ten off on average (61% of their mean size), with a mean error of −1.6. The other methods' average misses were: PBE0-D3(BJ) 3.7, r²SCAN-D4 3.6, LC-ωPBE-D3(BJ) 3.8, CCSD(T) 4.3 (on 98). Between like-charged cases that differ only in the ion or the ligand, the 1583 changes were off by 91% of their measured mean size, and 87% of the 1256 of a power of ten or more had the right sign. Within one oxidation state, the 564 changes were off by 118% of their measured mean size, and 85% of the 363 of a power of ten or more had the right sign. The check of ωB97M-V, whose marks were 2 powers of ten, 50% and 85%, was missed. "], "members": [{"member": "q = +1", "note": "[Cd(C₂H₇O₇P₂)(H₂O)₄]⁺ ⇌ [Cd(C₂H₆O₇P₂)(H₂O)₄] + H⁺.", "ωB97M-V": -5.0, "PBE0-D3(BJ)": -1.7, "r²SCAN-D4": -3.7, "LC-ωPBE-D3(BJ)": -1.9}, {"member": "q = 0", "note": "[Cd(C₂H₆O₇P₂)(H₂O)₄] ⇌ [Cd(C₂H₅O₇P₂)(H₂O)₄]⁻ + H⁺.", "ωB97M-V": 5.3, "PBE0-D3(BJ)": 7.9, "r²SCAN-D4": 6.5, "LC-ωPBE-D3(BJ)": 7.9}, {"member": "q = −1", "note": "[Cd(C₂H₅O₇P₂)(H₂O)₄]⁻ ⇌ [Cd(C₂H₄O₇P₂)(H₂O)₄]²⁻ + H⁺.", "ωB97M-V": 10.1, "PBE0-D3(BJ)": 12.7, "r²SCAN-D4": 11.2, "LC-ωPBE-D3(BJ)": 12.7}], "agreement": {"margin": 0.5, "all methods": {"on_each_member's_sign": {"agree": 3, "disagree": 0}, "on_each_pair's_order": {"agree": 3, "disagree": 0}}, "PBE0-D3(BJ) against ωB97M-V": {"on_each_member's_sign": {"agree": 3, "disagree": 0}, "on_each_pair's_order": {"agree": 3, "disagree": 0}, "mean_difference": 2.83, "mean_absolute_difference_as_percent_of_the_mean_size": 41.7, "mean_absolute_difference_in_changes_between_members_as_percent_of_their_mean_size": 4.6}, "r²SCAN-D4 against ωB97M-V": {"on_each_member's_sign": {"agree": 3, "disagree": 0}, "on_each_pair's_order": {"agree": 3, "disagree": 0}, "mean_difference": 1.2, "mean_absolute_difference_as_percent_of_the_mean_size": 17.6, "mean_absolute_difference_in_changes_between_members_as_percent_of_their_mean_size": 1.3}, "LC-ωPBE-D3(BJ) against ωB97M-V": {"on_each_member's_sign": {"agree": 3, "disagree": 0}, "on_each_pair's_order": {"agree": 3, "disagree": 0}, "mean_difference": 2.77, "mean_absolute_difference_as_percent_of_the_mean_size": 40.7, "mean_absolute_difference_in_changes_between_members_as_percent_of_their_mean_size": 3.3}}}]}